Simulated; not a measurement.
{"material": "Al(111) on B-ended HfB₂(0001) (aluminium diboride structure)", "family": "metal films on borides", "design": {"metal": "Al(111)", "substrate": "HfB2(0001):B"}, "interface": "Al(111) on B-ended HfB₂(0001) (aluminium diboride structure)", "metal_structure": "fcc", "model": "A clean film on a clean face, at 0 K. It is strained to a common cell with at least six of its atoms to a layer, and never to a smaller one or a multiple of that, even where the two lattices match, so it usually meets the face at many different sites. The work of adhesion is the work to part them, or twice the metal's surface energy if that is less. The contact angle follows from it by the Young–Dupré equation.", "method": "r²SCAN+rVV10 with PAW at 450 eV, in the DFT code. The learned potential PET-MAD searched for the face's reconstruction and the film's placing, and DFT relaxed the lowest that it found, with the ceramic's lower half held and the film's outer layers rigid. There is no dipole correction. Each material's crystal and surface energy, and an insulator's band edges, were calculated once beforehand, and aren't among this design's timed runs.", "check_against_measurements": {"summary": "The work of adhesion was compared with published wetting, mostly read at second hand (Samsonov 1973, Passerone 2006 and 2007, and others). Nearly all is of liquid drops, whose works were divided by 0.78, the median ratio of the liquids' measured tensions to the calculated surface energies. On 18 pairs, changes were 1.21 J/m² off, against 1.36 for predicting none. All 18 were calculated to wet fully, though 13 were measured at over 90°, perhaps on oxidised faces. Each value is then twice the metal's surface energy, whatever the substrate. With one disputed pair, Cu on TiB₂, the method is no better than predicting no change. The height is unchecked. Those pairs are all on TiB₂, ZrB₂ and HfB₂, so the other borides are unchecked, as are films of Sb, Bi and compounds.", "properties": {"work of adhesion": {"bar": "missed, with an error in a change of 1.21 J/m² where at most 0.45 was allowed, and 55% of signs right where 80% were needed", "least_change_taken_as_resolved": "1.3 J/m²"}}}, "work_of_adhesion_J_per_m2": 2.06, "work_to_part_J_per_m2": 3.41, "work_to_part_before_sides_relax_J_per_m2": 3.65, "work_to_part_by_PET_MAD_J_per_m2": 2.5, "contact_angle_degrees": 0, "metal_surface_energy_J_per_m2": 1.03, "ceramic_surface_energy_mean_of_both_faces_J_per_m2": 4.41, "first_layer_above_highest_ceramic_atom_angstrom": 2.01, "first_layer_to_nearest_ceramic_atom": {"Al–Hf": {"least_angstrom": 3.31, "mean_angstrom": 3.97}, "Al–B": {"least_angstrom": 2.18, "mean_angstrom": 2.3}}, "area_angstrom2": 59.5, "film_principal_strains": [-0.0207, -0.0207], "angle_as_laid_between_film_shortest_in_plane_bond_and_face_shortest_repeat_degrees": 19.1, "k_mesh": [4, 4, 1], "structure_relaxed_by_PET_MAD": {"cell_angstrom": [[-7.831, 2.713, 0.0], [1.566, -8.138, 0.0], [0.0, 0.0, 28.613]], "elements": ["Hf", "Hf", "Hf", "Hf", "Hf", "Hf", "Hf", "B", "B", "B", "B", "B", "B", "B", "B", "B", "B", "B", "B", "B", "B", "Hf", "Hf", "Hf", "Hf", "Hf", "Hf", "Hf", "B", "B", "B", "B", "B", "B", "B", "B", "B", "B", "B", "B", "B", "B", "Hf", "Hf", "Hf", "Hf", "Hf", "Hf", "Hf", "B", "B", "B", "B", "B", "B", "B", "B", "B", "B", "B", "B", "B", "B", "Al", "Al", "Al", "Al", "Al", "Al", "Al", "Al", "Al", "Al", "Al", "Al", "Al", "Al", "Al", "Al", "Al", "Al", "Al", "Al", "Al", "Al", "Al", "Al", "Al", "Al", "Al", "Al", "Al", "Al", "Al", "Al", "Al", "Al", "Al", "Al"], "positions_angstrom": [[-3.132, -5.425, 5.5], [-4.698, -2.713, 5.5], [-6.264, 0.0, 5.5], [0.0, -5.425, 5.5], [-1.566, -2.713, 5.5], [-3.132, 0.0, 5.5], [-6.264, -5.425, 5.5], [-3.132, -3.617, 7.176], [-4.698, -0.904, 7.176], [-6.264, 1.808, 7.176], [0.001, -3.617, 7.176], [-1.566, -0.904, 7.176], [-1.566, -6.33, 7.176], [-6.264, -3.617, 7.176], [-1.567, -4.521, 7.176], [-3.133, -1.808, 7.176], [-4.699, 0.905, 7.176], [-6.265, -1.808, 7.176], [-0.0, -1.808, 7.176], [-0.0, -7.233, 7.176], [-4.699, -4.521, 7.176], [-3.132, -5.425, 8.914], [-4.698, -2.713, 8.914], [-6.265, 0.0, 8.914], [-0.0, -5.425, 8.914], [-1.566, -2.713, 8.914], [-3.132, 0.0, 8.914], [0.0, 0.0, 8.914], [-3.133, -3.619, 10.66], [-4.696, -0.904, 10.656], [-6.264, 1.809, 10.659], [0.001, -3.618, 10.651], [-1.567, -0.905, 10.656], [-1.565, -6.333, 10.656], [-6.263, -3.619, 10.662], [-1.563, -4.522, 10.66], [-3.132, -1.807, 10.657], [-4.695, 0.904, 10.657], [-6.264, -1.807, 10.657], [-0.0, -1.81, 10.661], [-0.001, -7.236, 10.656], [-4.698, -4.522, 10.65], [-3.131, -5.425, 12.394], [-4.696, -2.711, 12.393], [-6.263, 0.002, 12.392], [0.002, -5.425, 12.393], [-1.567, -2.71, 12.393], [-3.13, 0.002, 12.406], [-0.002, 0.0, 12.394], [-3.139, -3.638, 14.156], [-4.721, -0.909, 14.133], [-6.275, 1.836, 14.142], [0.006, -3.614, 14.013], [-1.559, -0.919, 14.126], [-1.551, -6.314, 14.132], [-6.237, -3.616, 14.193], [-1.535, -4.51, 14.158], [-3.14, -1.827, 14.139], [-4.708, 0.927, 14.153], [-6.278, -1.796, 14.116], [0.003, -1.826, 14.168], [0.017, -7.238, 14.135], [-4.694, -4.52, 14.013], [-3.844, -9.92, 16.196], [-4.848, -4.529, 16.165], [-9.055, -8.156, 16.226], [-4.324, -7.219, 16.166], [-10.031, -2.694, 16.152], [-6.416, -9.053, 16.181], [-9.491, -5.444, 15.726], [-7.428, -3.644, 16.19], [-6.938, -6.404, 16.223], [-5.367, -10.258, 18.484], [-6.417, -4.832, 18.455], [-2.763, -11.166, 18.469], [-5.894, -7.55, 18.492], [-3.806, -5.746, 18.436], [-7.982, -9.372, 18.482], [-3.259, -8.442, 18.404], [-9.032, -3.949, 18.399], [-8.519, -6.631, 18.436], [-8.505, -2.423, 20.81], [-7.983, -5.136, 20.81], [-5.895, -3.328, 20.81], [-7.461, -7.849, 20.81], [-5.373, -6.04, 20.81], [-3.285, -4.232, 20.81], [-4.851, -8.753, 20.81], [-2.763, -6.945, 20.81], [-2.241, -9.657, 20.81], [-3.807, -9.959, 23.113], [-4.851, -4.533, 23.113], [-9.027, -8.15, 23.113], [-4.329, -7.246, 23.113], [-10.072, -2.725, 23.113], [-6.417, -9.054, 23.113], [-9.55, -5.438, 23.113], [-7.461, -3.629, 23.113], [-6.939, -6.342, 23.113]]}, "structure_relaxed_by_DFT": {"cell_angstrom": [[-7.831, 2.713, 0.0], [1.566, -8.138, 0.0], [0.0, 0.0, 28.613]], "elements": ["Hf", "Hf", "Hf", "Hf", "Hf", "Hf", "Hf", "B", "B", "B", "B", "B", "B", "B", "B", "B", "B", "B", "B", "B", "B", "Hf", "Hf", "Hf", "Hf", "Hf", "Hf", "Hf", "B", "B", "B", "B", "B", "B", "B", "B", "B", "B", "B", "B", "B", "B", "Hf", "Hf", "Hf", "Hf", "Hf", "Hf", "Hf", "B", "B", "B", "B", "B", "B", "B", "B", "B", "B", "B", "B", "B", "B", "Al", "Al", "Al", "Al", "Al", "Al", "Al", "Al", "Al", "Al", "Al", "Al", "Al", "Al", "Al", "Al", "Al", "Al", "Al", "Al", "Al", "Al", "Al", "Al", "Al", "Al", "Al", "Al", "Al", "Al", "Al", "Al", "Al", "Al", "Al", "Al"], "positions_angstrom": [[-3.132, -5.425, 5.5], [-4.698, -2.713, 5.5], [-6.264, 0.0, 5.5], [0.0, -5.425, 5.5], [-1.566, -2.713, 5.5], [-3.132, 0.0, 5.5], [-6.264, -5.425, 5.5], [-3.132, -3.617, 7.176], [-4.698, -0.904, 7.176], [-6.264, 1.808, 7.176], [0.001, -3.617, 7.176], [-1.566, -0.904, 7.176], [-1.566, -6.33, 7.176], [-6.264, -3.617, 7.176], [-1.567, -4.521, 7.176], [-3.133, -1.808, 7.176], [-4.699, 0.905, 7.176], [-6.265, -1.808, 7.176], [-0.0, -1.808, 7.176], [-0.0, -7.233, 7.176], [-4.699, -4.521, 7.176], [-3.132, -5.425, 8.914], [-4.698, -2.713, 8.914], [-6.265, 0.0, 8.914], [0.0, -5.425, 8.914], [-1.566, -2.713, 8.914], [-3.132, 0.0, 8.914], [0.0, 0.0, 8.914], [-3.137, -3.617, 10.65], [-4.7, -0.905, 10.645], [-6.266, 1.81, 10.649], [-0.002, -3.618, 10.641], [-1.57, -0.903, 10.645], [-1.568, -6.331, 10.645], [-6.266, -3.619, 10.651], [-1.567, -4.523, 10.649], [-3.135, -1.807, 10.647], [-4.7, 0.904, 10.647], [-6.267, -1.807, 10.648], [-0.004, -1.809, 10.65], [-0.004, -7.234, 10.646], [-4.701, -4.521, 10.64], [-3.141, -5.428, 12.38], [-4.701, -2.714, 12.38], [-6.271, -0.002, 12.374], [-0.005, -5.424, 12.377], [-1.569, -2.713, 12.374], [-3.137, -0.0, 12.383], [-0.006, 0.002, 12.38], [-3.143, -3.629, 14.137], [-4.724, -0.908, 14.109], [-6.28, 1.82, 14.13], [-0.006, -3.617, 14.026], [-1.566, -0.92, 14.104], [-1.565, -6.316, 14.107], [-6.258, -3.618, 14.153], [-1.558, -4.515, 14.128], [-3.143, -1.826, 14.124], [-4.718, 0.918, 14.13], [-6.284, -1.8, 14.121], [-0.01, -1.822, 14.13], [0.004, -7.234, 14.122], [-4.705, -4.521, 14.031], [-3.774, -9.913, 16.222], [-4.786, -4.527, 16.208], [-8.998, -8.146, 16.248], [-4.24, -7.201, 16.227], [-9.953, -2.706, 16.212], [-6.351, -9.043, 16.208], [-9.454, -5.433, 15.689], [-7.376, -3.66, 16.234], [-6.885, -6.387, 16.237], [-5.317, -10.248, 18.575], [-6.379, -4.818, 18.575], [-2.713, -11.167, 18.573], [-5.863, -7.534, 18.59], [-3.774, -5.739, 18.57], [-7.945, -9.369, 18.585], [-3.215, -8.438, 18.521], [-8.994, -3.95, 18.513], [-8.485, -6.616, 18.522], [-8.478, -2.422, 20.915], [-7.956, -5.135, 20.915], [-5.868, -3.326, 20.915], [-7.434, -7.847, 20.915], [-5.345, -6.039, 20.915], [-3.257, -4.23, 20.915], [-4.823, -8.752, 20.915], [-2.735, -6.943, 20.915], [-2.213, -9.656, 20.915], [-3.779, -9.957, 23.219], [-4.823, -4.532, 23.219], [-9.0, -8.149, 23.219], [-4.301, -7.245, 23.219], [-10.044, -2.723, 23.219], [-6.39, -9.053, 23.219], [-9.522, -5.436, 23.219], [-7.434, -3.628, 23.219], [-6.912, -6.34, 23.219]]}, "work_of_adhesion_is_capped": "The calculated work to part is larger than the metal's own work of cohesion, so the work of adhesion is the latter. The work to part is the interface's, and a margin of under about 0.1 J/m² doesn't settle which would break first.", "run_times": ["search of a film's placings with PET-MAD (99 atoms): 56 s on 16 vCPUs (AMD EPYC).", "r²SCAN+rVV10 relaxation of a slab, 5 runs (36 to 99 atoms): 22 to 236 s each on 16 vCPUs (AMD EPYC)."]}